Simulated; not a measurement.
{"formula": "Cs2RhU3O12", "space_group": "R-3m", "property": "magnetic ground state among collinear orders", "method": {"name": "r²SCAN", "program": "dft", "known_error": "On insulators without a U in our tests, it told rightly whether a magnet has a net moment or is an antiferromagnet in 124 of 135, missed measured ordered moments by 0.4 μB on average, and gave an order to 9 of 22 that really have none. Its competing phases and elements may have used any of our builds. Put on one zero, their energies agreed within 0.13 meV per atom in nine of ten, but about one magnetic run in fifty ended in another state."}, "notes": ["The moments are spins alone, and a site's is that within a sphere whose radius is about 0.4 of its atom's shortest bond. That holds only a third to three quarters of a 4d or 5d ion's spin.", "A label such as O1 counts that element's sites, in the structure's order.", "The values with spin–orbit coupling rest on a further run, with no atom moved and the spins started along c. All the others leave it out.", "The magnetic orders were compared without spin–orbit coupling, which is strong on Rh, and can change which is lowest."], "caution": "Some of these results are doubtful; see the notes after them.", "structure": {"cell": {"a": 7.881, "c": 17.955}, "sites": [["Cs", "6c", 0, 0, 0.3717], ["Rh", "3a", 0, 0, 0], ["U", "9d", 0.5, 0, 0.5], ["O", "18h", 0.1192, 0.8808, 0.9386], ["O", "18h", 0.127, 0.873, 0.1949]], "relaxed_in": "r²SCAN", "starting_structure": "a calculated one from the Alexandria database"}, "values": {"magnetic_order": "antiferromagnetic", "kind_of_order_is_decided_in_this_method": true, "net_moment_μB_per_formula_unit": 0.0, "site_moments_μB": {"Rh": [0.5, -0.5], "O1": [0.06, -0.06, 0.0]}, "with_spin_orbit": {"sizes_of_spin_moments_μB": {"Rh": 0.49}}, "without_it_on_the_same_k_points": {"sizes_of_spin_moments_μB": {"Rh": 0.5}}, "list_of_orders_from_another_structure_or_filling": [{"order": "the ground state's order (spins opposed in 1/3 of the Rh–Rh pairs at 7.52 Å)", "energy_meV_per_magnetic_atom": -6.5}, {"order": "parallel spins", "energy_meV_per_magnetic_atom": 0}, {"order": "spins opposed in 2/3 of the Rh–Rh pairs at 7.52 Å", "energy_meV_per_magnetic_atom": 3.2}, {"order": "spins opposed in all of the Rh–Rh pairs at 7.52 Å", "energy_meV_per_magnetic_atom": 3.5}]}, "ground_state": {"method": "r²SCAN", "program": "dft", "energy_above_hull_meV_per_atom": 34}, "notes_on_the_results": {"notes": ["By their coarse meshes of k-points, the list's energies can be several meV off.", "The runs in the list of orders had another structure, spin state or filling of the orbitals than the ground state, so their energies don't measure the coupling of its spins.", "Spins are opposed in 1/3 of the Rh–Rh pairs at 7.52 Å and in 2/3 at 7.88 Å. The spins form alternating (101) layers, 6.4 Å apart. With its spins parallel, the net moment is 1.00 μB per formula unit, which counts the spin outside the spheres too.", "This is the lowest state found from 12 collinear starts. The list's distances and energies, per Rh, are from rougher runs with fewer k-points, on one structure close to the final one. With the two compared states relaxed and with the full k-points, this state lies 4.5 meV per Rh below parallel spins. The list leaves out further states, from +0.1 up.", "Parallel spins gain 33 meV per Rh on leaving the crystal's symmetry, under which the electrons share a degenerate level's orbitals equally. That comes from filling some of those orbitals rather than others, together with the distortion, and mostly from the filling if the atoms hardly move. The comparison of the orders allows for it.", "A distortion to a lower symmetry shifts atoms by up to 0.04 Å, which is averaged out in the structure that is given. Before that averaging, Rh has 6 O (4 at 1.95 and 2 at 2.00 Å).", "The ground state's band edges weren't searched for again with spin–orbit coupling, so its gap with that may be too wide.", "Without a U, the gap in r²SCAN of a compound with moments on an open d shell can be several times too narrow."]}}